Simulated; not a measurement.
{"formula": "FeS2", "space_group": "Pa-3", "property": "sound speeds, the Debye temperature, and rough estimates of the thermal conductivity", "method": {"name": "Christoffel's equation for sound, starting from the crystal as relaxed in r²SCAN", "program": "dft", "run_in": "r²SCAN", "by_quantity": ["Debye temperature, longitudinal speed of sound, transverse speed of sound: r²SCAN, from the elastic constants"], "in_general": "The elastic constants, from strained cells in the ground state's own method, give the speeds and the Debye temperature. Cahill's model gives the conductivity of a glass, and Slack's formula a rough one for the crystal, with no scattering calculated and the anharmonicity guessed from Poisson's ratio. In our test on 51 measured crystals, with r²SCAN's elastic constants, Slack's was typically off by a factor of 2.6, either way. The ground state's own program gives the stresses. Our own scripts fit the elastic constants to them, and apply the published formulas."}, "values": {"longitudinal_sound_speed_of_a_polycrystal_in_km/s": 8.31, "shear_sound_speed_of_a_polycrystal_in_km/s": 5.35, "Debye_mean_of_the_sound_speeds_in_km/s": 5.85, "highest_sound_speed_in_any_direction_in_km/s": 8.97, "lowest_sound_speed_in_any_direction_in_km/s": 4.9, "acoustic_impedance_of_a_polycrystal_in_MRayl": 42.0, "Debye_temperature_from_the_elastic_constants_in_K": 738, "least_lattice_thermal_conductivity_at_300_K_by_Cahill's_model_in_W/(m_K)": 1.41, "lattice_thermal_conductivity_at_300_K_by_Slack's_formula_in_W/(m_K)": 67.6}, "structure": {"cell": {"a": 5.403}, "sites": [["Fe", "4a", 0, 0, 0], ["S", "8c", 0.385, 0.385, 0.385]], "relaxed_in": "r²SCAN", "starting_structure": "a measured one from the Crystallography Open Database"}, "notes_on_the_results": {"notes": ["Sound, from the elastic constants by the DFT code's r²SCAN: in a polycrystal 8.31 km/s lengthwise and 5.35 in shear, from a bulk modulus of 155 GPa, a shear modulus of 145 GPa and a density of 5.05 g/cm³. Its acoustic impedance is 42.0 MRayl.", "The three waves' speeds in km/s are 8.97, 4.90 and 4.90 along a. Over all directions they range from 4.90 to 8.97.", "Debye temperature: 738 K, from a mean speed of 5.85 km/s, which is over the single crystal's directions and weights the slowest waves most.", "Cahill's model gives 1.41 W/(m K) at 300 K for the conductivity that its lattice would have as a glass, which is roughly the least that it could have.", "Slack's formula gives 68 W/(m K) at 300 K, for 12 atoms in the primitive cell and a Grüneisen parameter of 1.10, which is only guessed from Poisson's ratio, 0.14. No scattering of phonons was calculated."]}, "run_times": {"this_calculation": ["r²SCAN relaxation in a fixed cell for the elastic constants, 2 runs (12 atoms, 432 k-points, 3 steps): 70 to 98 s each on 16 vCPUs (Intel Xeon)."]}}